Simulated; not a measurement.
{"formula": "CuAuZn2", "space_group": "I4/mmm", "property": "Bader charges", "method": {"name": "r²SCAN, with Bader's analysis of the density", "program": "our DFT code", "known_error": "In our tests on over 100 crystals, our DFT code's and VASP's mean charges of an element differed by 0.01 e in the median, and by about 0.3 e at most, in perchlorates, where our DFT code's match a calculation with all the electrons."}, "notes": ["A Bader charge is not an oxidation state: in a salt it's usually smaller, and in an alloy it also counts how the atoms share the space.", "Our own script averages the atoms' charges, and gives any maximum of the density on a bond between two like atoms of a non-metal or metalloid to those atoms.", "Electrons between the atoms, as in an electride, count as an atom's unless the density has a maximum there.", "The values leave out spin–orbit coupling."], "structure": {"cell": {"a": 3.94, "c": 7.268}, "sites": [["Cu", "2a", 0, 0, 0], ["Au", "2b", 0, 0, 0.5], ["Zn", "4d", 0, 0.5, 0.25]], "relaxed_in": "r²SCAN", "starting_structure": "a calculated one from the Alexandria database"}, "values": {"mean_charges_e": {"Cu": 0.07, "Au": -0.86, "Zn": 0.4}, "mean_basin_volumes_Å3": {"Cu": 12.5, "Au": 20.0, "Zn": 11.9}}, "ground_state": {"method": "r²SCAN", "program": "our DFT code", "energy_above_hull_meV_per_atom": 6, "magnetic_order": "none"}, "notes_on_the_results": {"notes": ["The remaining notes are on the crystal's structure and ground state.", "The crystal lies 6 meV per atom above another structure of this formula, one from Alexandria in space group I-4m2."]}, "run_times": {"this_property": ["Our DFT code, r²SCAN single point with Bader charges (4 atoms, 3,888 k-points): 23 s on 4 vCPUs (Intel Xeon)."]}}